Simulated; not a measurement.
{"formula": "In2Se3", "space_group": "Cc", "property": "surface energy and band edges", "of": {"face": "(1 0 0)", "terminations": ["In, with Se at 0.65 Å, Se at 0.74 Å and In at 3.16 Å beneath it as cut", "Se, with In at 1.19 Å beneath it as cut"]}, "method": {"name": "r²SCAN+rVV10 on a slab", "program": "dft"}, "notes": ["The cut isn't flat, but goes round some atoms.", "The cut breaks 6.9 In–Se (2.63 to 2.64 Å) bonds per nm², for the two new faces together.", "The slab's two sides differ, so its energy and stress are their means, and any pair of numbers is in the order of the terminations.", "The slab is bare and stoichiometric. A learned potential (PET-OMat) chose its cut."], "caution": "Some of these results are doubtful; see the notes after them.", "structure": {"cell": {"a": 7.093, "b": 12.275, "c": 7.077, "beta": 109.23}, "sites": [["In", "4a", 0, 0.0847, 0], ["In", "4a", 0.0281, 0.2558, 0.5036], ["Se", "4a", 0.1249, 0.4243, 0.3517], ["Se", "4a", 0.138, 0.2669, 0.8956], ["Se", "4a", 0.1781, 0.0801, 0.3912]], "relaxed_in": "r²SCAN+rVV10", "starting_structure": "a calculated one from the Alexandria database", "slab": {"atoms": 60, "thickness_A": 20.1, "surface_cell": {"a": 7.08, "b": 12.27, "gamma": 90.0}}}, "values": {"mean_surface_energy_J_per_m2": null, "ionisation_energy_eV": null, "electron_affinity_eV": null}, "ground_state": {"method": "r²SCAN+rVV10", "program": "dft", "energy_above_hull_meV_per_atom": 9, "magnetic_order": "none"}, "notes_on_the_results": {"notes": ["As cut, the slab has an electric field inside, from a polar cut or from charge that passes between its sides, and it wasn't relaxed. Another termination of this face needn't have one. Such a field tilts a slab's levels, and makes its energy depend on its thickness. So its figures are unreliable, and none is given as a value.", "The remaining notes are on the crystal's structure and ground state.", "The crystal lies 9 meV per atom above another structure of this formula, one built by analogy with a form of In₂S₃, in space group I4_1/amd.", "At its size, the gap in r²SCAN+rVV10 is typically 20 to 40% too narrow, by our tests, and can be under half the real one."], "on_the_method": {"known_error": "None applies, since it gives no value."}}, "run_times": {"this_property": ["The learned potential PET-OMat, first guess at the structure, which DFT may not use (10 atoms): 8 s on 4 vCPUs (Intel Xeon).", "The learned potential PET-OMat, screening and relaxations of candidate slabs, 4 runs (at most 128 atoms): from 50 s (1 face) to 5.5 min (14 faces) on 16 vCPUs, summing to 8.8 min.", "r²SCAN+rVV10 relaxation in a fixed cell, 8 runs (cell with vacuum): from 24 s (30 atoms, 9 k-points, 5 steps) to 2.7 min (40 atoms, 36 k-points, 6 steps) on 16 vCPUs (AMD EPYC), summing to 8.0 min.", "r²SCAN+rVV10 single point, 26 runs: from 8 s (20 atoms, 24 k-points) to 4.6 min (60 atoms, 40 k-points, cell with vacuum) on 16 vCPUs, summing to 34 min.", "r²SCAN+rVV10 single point, 6 runs: from 13 s (10 atoms, 36 k-points) to 28 s (30 atoms, 4 k-points, cell with vacuum) on 4 vCPUs (AMD EPYC), summing to 1.9 min.", "r²SCAN+rVV10 single point with band energies, 2 runs (40 atoms, 9 k-points, bands at 20 k-points, cell with vacuum): 55 s each on 16 vCPUs (AMD EPYC).", "r²SCAN+rVV10 single point with band energies, 2 runs (10 atoms, bands at 1 k-point): 9 s (3×3×3 k-mesh) and 14 s (4×4×4 k-mesh) on 4 vCPUs (AMD EPYC).", "HSE06 single point (10 atoms, 4×4×4 k-mesh): 27 s on 16 vCPUs (AMD EPYC).", "HSE06 single point, 3 runs (30 atoms, cell with vacuum): from 47 s (4 k-points) to 2.6 min (9 k-points) on 16 vCPUs (AMD EPYC), summing to 4.2 min.", "Together these used 15 vCPU-hours.", "These runs were for 8 cuts of its faces together."]}}